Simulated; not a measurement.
{"title": "Cr dissolved in Ni₂Al₃", "series": ["Cr in intermetallic compounds, on a host atom's site", "Guests in Ni₂Al₃, on the Al site", "Guests in Ni₂Al₃, on the Ni site"], "method": "Plane-wave PAW DFT in our DFT code, in a neutral periodic cell of the ideal crystal, of fixed size, at 0 K, with no zero-point energy or spin–orbit coupling. The learned potential PET-MAD-S 1.6 proposed starting structures, and gives none of the values. r²SCAN relaxed them with quicker settings: a 2×2×2 k-mesh, a smearing of 0.2 eV, coarser grids, larger cores for a host's late metals, and plane waves that fade out around 390 eV. r²SCAN's energies are single points at those structures, on a 6×6×6 mesh (interpolated from a coarser one) with that cutoff at 510 eV and a search for lower electronic and magnetic states, and are extrapolated from a smearing of 0.1 eV to none. PBEsol, RPBE and optB86b-vdW gave single points on the coarse mesh, with spin only where r²SCAN has moments and with those structures stretched to each one's own lattice, and take r²SCAN's correction for the mesh.", "definitions": "A solution energy is that of putting one guest atom in the crystal, and is positive where that costs energy. The guest comes from body-centred cubic Cr, begun antiferromagnetic, whose atoms' moments, in μB, are 2.5 in r²SCAN, 0.0 in PBEsol, 1.4 in RPBE and 0.8 in optB86b-vdW. A removed host atom goes to a reservoir at either of two limits. Each is where the host meets that pure element (face-centred cubic Ni; face-centred cubic Al) or, if that comes first, where the other element's vacancies cost nothing. Each method has its own limits, which are named as in r²SCAN. These are outer bounds, which ignore antisites, the host's other compounds and any that the guest would form. A relaxation volume is by how much the defect would swell the crystal at a fixed shape (which the bulk modulus also assumes), from the cell's pressure. The strain energy is roughly what that swelling would take off the solution energy, and hasn't been taken off. A route's highest saddle includes the making of any vacancy, and so is its activation energy in equilibrium, along its easiest direction. Routes and sites that aren't listed aren't compared, and may be lower.", "known_errors": "These solution energies haven't been checked against measurements. In compounds, activation energies were on average 51% off the measured ones, and 9 of 10 were too high. That misses our mark for the values. In tests, a final mesh 1.6 times as dense moved 9 solution energies by 0.03 eV on average (0.9% of their size, and 0.06 eV at most). Cells of twice the size moved 15 solution energies by 0.05 eV on average (1.4% of their size, and 0.19 eV at most). VASP in our DFT code's place moved 9 solution energies by 0.01 eV on average (0.3% of their size, and 0.03 eV at most).", "doubts": ["Some of these results are doubtful; see the notes after them."], "host": {"name": "Ni₂Al₃", "structure": "Ni₂Al₃ type", "space_group": "P-3m1 (164)", "r²SCAN lattice constants, Å": [4.005, 4.005, 4.869], "r²SCAN bulk modulus, GPa": 145, "supercell": "90 sites, at least 11.96 Å from their images", "formation energy, eV per atom": {"r²SCAN": -0.64, "PBEsol": -0.62, "RPBE": -0.6, "optB86b-vdW": -0.62}, "r²SCAN mean Bader charges, e": {"Ni": -2.75, "Al": 1.83}, "r²SCAN chemical potentials, in eV from the pure elements'": {"Ni-rich": {"Ni": 0.0, "Al": -1.06}, "Al-rich": {"Ni": -1.6, "Al": 0.0}}}, "sites": {"on the Ni site": {"solution energy, eV": {"against pure Ni": {"r²SCAN": 2.34, "PBEsol": 2.71, "RPBE": 2.32, "optB86b-vdW": 2.59}, "Ni-rich": {"r²SCAN": 2.34, "PBEsol": 2.71, "RPBE": 2.32, "optB86b-vdW": 2.59}, "Al-rich": {"r²SCAN": 0.75, "PBEsol": 1.16, "RPBE": 0.83, "optB86b-vdW": 1.04}}, "agreement": "r²SCAN, PBEsol, RPBE and optB86b-vdW put its value against pure Ni from 2.32 to 2.71 eV, a spread of 17% of r²SCAN's value.", "in r²SCAN": {"guest's nearest atoms' distances, Å": {"Al": [2.48, 2.52, 2.52, 2.52, 2.53, 2.63, 2.63, 2.63], "Ni": [2.68, 2.68, 2.68]}, "guest's Bader charge, e": -0.84, "guest's Bader volume, Å³": 18.2, "guest's moment, μB": 3.19, "relaxation volume, Å³": 8.4, "those distances in the perfect crystal, Å": {"Al": [2.42, 2.42, 2.42, 2.42, 2.44, 2.52, 2.52, 2.52], "Ni": [2.72, 2.72, 2.72]}, "guest's distance from the site, Å": 0.03, "largest move of a host atom, Å": 0.13, "strain energy of the fixed cell, eV": 0.03, "atoms around the guest (x y z from it, Å)": "Al 0.00 0.00 -2.48; Al 0.00 -2.39 -0.78; Al 2.07 1.20 -0.78; Al -2.07 1.20 -0.78; Al 0.00 0.00 2.53; Al -2.08 -1.20 1.07; Al 0.00 2.40 1.07; Al 2.08 -1.20 1.07; Ni 1.99 -1.15 -1.38; Ni 0.00 2.30 -1.38; Ni -1.99 -1.15 -1.38"}}, "on the Al site": {"solution energy, eV": {"against pure Al": {"r²SCAN": 1.88, "PBEsol": 2.23, "RPBE": 1.86, "optB86b-vdW": 2.13}, "Ni-rich": {"r²SCAN": 0.81, "PBEsol": 1.2, "RPBE": 0.87, "optB86b-vdW": 1.1}, "Al-rich": {"r²SCAN": 1.88, "PBEsol": 2.23, "RPBE": 1.86, "optB86b-vdW": 2.13}}, "agreement": "r²SCAN, PBEsol, RPBE and optB86b-vdW put its value against pure Al from 1.86 to 2.23 eV, a spread of 20% of r²SCAN's value.", "in r²SCAN": {"guest's nearest atoms' distances, Å": {"Ni": [2.48, 2.48, 2.54, 2.54, 2.54], "Al": [2.7, 2.7, 2.7, 2.86, 2.86, 2.86]}, "guest's Bader charge, e": 0.59, "guest's Bader volume, Å³": 13.0, "guest's moment, μB": 3.2, "relaxation volume, Å³": 1.6, "those distances in the perfect crystal, Å": {"Ni": [2.42, 2.44, 2.52, 2.52, 2.52], "Al": [2.73, 2.73, 2.73, 2.88, 2.88, 2.88]}, "guest's distance from the site, Å": 0.01, "largest move of a host atom, Å": 0.05, "strain energy of the fixed cell, eV": 0.0, "atoms around the guest (x y z from it, Å)": "Ni 0.00 0.00 2.48; Ni 0.00 0.00 -2.48; Ni -2.01 1.16 -1.02; Ni 2.01 1.16 -1.02; Ni 0.00 -2.32 -1.02; Al -1.98 1.14 1.44; Al 1.98 1.14 1.44; Al 0.00 -2.29 1.44; Al 0.00 2.30 -1.69; Al -1.99 -1.15 -1.69; Al 1.99 -1.15 -1.69", "each Wyckoff site's energy over the lowest, with the quicker settings, eV": [["1a", 0.2], ["2d", 0.0]]}}}, "compared": {"Ni-rich": {"lowest of these sites": {"r²SCAN": "Al site", "PBEsol": "Al site", "RPBE": "Al site", "optB86b-vdW": "Al site"}, "each route's highest saddle over the guest on its lowest site, eV": {"by Ni vacancies": {"r²SCAN": 5.96, "PBEsol": 5.57, "RPBE": 5.35, "optB86b-vdW": 5.46}, "by Al vacancies": {"r²SCAN": 2.86, "PBEsol": 2.67, "RPBE": 2.36, "optB86b-vdW": 2.48}}, "lowest of these routes": {"r²SCAN": "by Al vacancies", "PBEsol": "by Al vacancies", "RPBE": "by Al vacancies", "optB86b-vdW": "by Al vacancies"}}, "Al-rich": {"lowest of these sites": {"r²SCAN": "Ni site", "PBEsol": "Ni site", "RPBE": "Ni site", "optB86b-vdW": "Ni site"}, "each route's highest saddle over the guest on its lowest site, eV": {"by Ni vacancies": {"r²SCAN": 2.83, "PBEsol": 2.5, "RPBE": 2.41, "optB86b-vdW": 2.43}, "by Al vacancies": {"r²SCAN": 5.06, "PBEsol": 4.78, "RPBE": 4.38, "optB86b-vdW": 4.6}}, "lowest of these routes": {"r²SCAN": "by Ni vacancies", "PBEsol": "by Ni vacancies", "RPBE": "by Ni vacancies", "optB86b-vdW": "by Ni vacancies"}}}, "notes_on_the_results": {"doubts": ["The route by Ni vacancies has doubts, which its own record lists.", "The route by Al vacancies has doubts, which its own record lists."]}, "run_times": ["r²SCAN relaxation of the perfect supercell, in our DFT code (90 atoms): 26 s on 16 vCPUs (AMD EPYC).", "r²SCAN single points at the full cutoff, on the fine mesh with a search for lower electronic states, and on the coarse mesh, in our DFT code, 3 runs (90 atoms): 24 to 28 s each on one H100.", "single points in PBEsol, RPBE, optB86b-vdW, in our DFT code, 3 runs (90 atoms): 9 to 22 s each on one H100.", "relaxations of a reference crystal or molecule in each functional, in our DFT code, 8 runs (1 to 5 atoms): 6 to 34 s each on 8 vCPUs (AMD EPYC, Intel Xeon).", "a search for single sites' forms with the learned potential PET-MAD-S 1.6, which only proposes structures, 2 runs (90 atoms): 89 to 107 s each on 4 vCPUs (AMD EPYC).", "r²SCAN relaxations of one site, in our DFT code, 2 runs (90 atoms): 114 to 207 s each on 8 vCPUs (AMD EPYC 9755)."]}